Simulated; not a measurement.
{"formula": "Tl4CrBr6", "space_group": "P4/mnc", "property": "magnetic ground state among collinear orders", "method": {"name": "r²SCAN+U+rVV10 (U = 1 eV on Cr)", "program": "dft", "known_error": "On oxides and halides with a U in our tests, it told rightly whether a magnet has a net moment or is an antiferromagnet in 158 of 184, missed measured ordered moments by 0.3 μB on average, and gave an order to 10 of 11 that really have none. Its competing phases and elements may have used any of our builds. Put on one zero, their energies agreed within 0.13 meV per atom in nine of ten, but about one magnetic run in fifty ended in another state."}, "notes": ["The moments are spins alone, and a site's is that within a sphere whose radius is about 0.4 of its atom's shortest bond.", "The values with spin–orbit coupling rest on a further run, with no atom moved and the spins started along c. All the others leave it out.", "In our tests on five chlorides and bromides, the gap in r²SCAN with a U was up to 1.5 eV too narrow."], "caution": "Some of these results are doubtful; see the notes after them.", "values": {"magnetic_order": "antiferromagnetic", "kind_of_order_is_decided_in_this_method": false, "net_moment_μB_per_formula_unit": 0.0, "site_moments_μB": {"Cr": [3.57, -3.57]}, "with_spin_orbit": {"sizes_of_spin_moments_μB": {"Cr": 3.57}}, "without_it_on_the_same_k_points": {"sizes_of_spin_moments_μB": {"Cr": 3.57}}, "list_of_orders": [{"order": "spins opposed in half of the Cr–Cr pairs at 7.59 Å", "energy_meV_per_magnetic_atom": -0.5}, {"order": "the ground state's order (spins opposed in all of the Cr–Cr pairs at 7.59 Å)", "energy_meV_per_magnetic_atom": -0.4}, {"order": "parallel spins", "energy_meV_per_magnetic_atom": 0}]}, "structure": {"cell": {"a": 8.595, "c": 9.099}, "sites": [["Tl", "8g", 0.1445, 0.6445, 0.25], ["Cr", "2a", 0, 0, 0], ["Br", "4e", 0, 0, 0.2785], ["Br", "8h", 0.1389, 0.2957, 0]], "relaxed_in": "r²SCAN+U+rVV10 (U = 1 eV on Cr)", "starting_structure": "a calculated one from the Alexandria database"}, "ground_state": {"method": "r²SCAN+U+rVV10", "program": "dft", "energy_above_hull_meV_per_atom": 0}, "notes_on_the_results": {"notes": ["By their coarse meshes of k-points, the list's energies can be several meV off.", "The magnetic order is undecided, since the lowest states are too close to rank with confidence. One of them has a net moment of 4.0 μB per formula unit, and the values are for another. Spins are opposed in all of the Cr–Cr pairs at 7.59 Å and in none at 8.60 Å. The spins form alternating (001) layers, 4.5 Å apart. With its spins parallel, the net moment is 4.00 μB per formula unit, which counts the spin outside the spheres too. The spins lie 7.6 Å or more apart and hardly couple, so they would be paramagnetic at all but the lowest temperatures.", "This is the lowest state found from three collinear starts. The list's distances and energies, per Cr, are from rougher runs with fewer k-points, on the structure relaxed from parallel spins. With the full k-points, and relaxed only where that promised a gain, this state lies 0.4 meV per Cr below parallel spins. Relaxing this order promised next to no gain, so its structure is the one to which the parallel start relaxed. The order that is lowest in the list has no final run to set against this one, so the pattern of the opposed spins is in doubt. The gap depends on the order: in r²SCAN+U+rVV10 and on the same k-points, another state, with a net moment of 4.0 μB per formula unit, has a gap that is 0.23 eV narrower.", "The electrons with a U may settle in several states, and this is the lowest that a search found in this cell."]}}